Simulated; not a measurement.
{"formula": "PaHSBr", "space_group": "R3m", "property": "relaxed structure and formation energy", "method": {"name": "r²SCAN+rVV10", "program": "dft", "known_error": "On compounds of Pa to Cm in our tests, with or without rVV10, it missed over 50 measured formation enthalpies by 0.07 to 0.08 eV per atom and 147 volumes by 2.2% on average. Its competing phases and elements may have used any of our builds. Put on one zero, their energies agreed within 0.13 meV per atom in nine of ten, but about one magnetic run in fifty ended in another state."}, "notes": ["A learned potential took the relaxation's first steps, and DFT finished it. No distortion of lower symmetry was looked for, except any that an order of spins or orbitals brings, so the crystal may be unstable against one.", "The hull is built from a list of measured and predicted phases of these elements, in the same method. Most of those were relaxed by a learned potential and then loosely by DFT, which in a few left the potential's cell as it was.", "In our tests the cohesive energies of Th to Cm missed by up to 1 eV per atom.", "The formation energy leaves out zero-point energy, which matters with so much hydrogen.", "Our list of phases has no other structure of this formula, so none was compared.", "Few compounds of Pa have been made, so a missing competing phase is likelier than usual.", "A partly filled 5f shell has several states in r²SCAN, and a calculation can end in one that is up to 0.1 eV per atom above the lowest, with another gap and another ranking of the magnetic orders.", "The moments on protactinium are the spins alone, without the orbital moment, which opposes the spin and is usually as large or larger. The real moments on protactinium, and their order, may be quite different, or they may vanish.", "Protactinium has no stable isotope, so this crystal is radioactive.", "r²SCAN puts the filled 5f levels of protactinium too high and the empty ones too low, which can close a gap, and then makes its magnetic order unreliable.", "r²SCAN+rVV10 can give a metal moments that are too large, or that the real one lacks, and can choose the wrong order."], "caution": "Some of these results are doubtful; see the notes after them.", "structure": {"cell": {"a": 3.88, "c": 19.971}, "sites": [["Pa", "3a", 0, 0, 0], ["H", "3a", 0, 0, 0.3413], ["S", "3a", 0, 0, 0.5889], ["Br", "3a", 0, 0, 0.7683]], "relaxed_in": "r²SCAN+rVV10", "before_relaxation": {"source": "a calculated one from the Alexandria database", "space_group": "R3m", "cell": {"a": 3.897, "c": 21.393}, "sites": [["Pa", "3a", 0, 0, 0], ["H", "3a", 0, 0, 0.3404], ["S", "3a", 0, 0, 0.5949], ["Br", "3a", 0, 0, 0.7618]]}}, "values": {"formation_energy_eV_per_atom": -1.421, "energy_above_hull_meV_per_atom": 25, "cohesive_energy_eV_per_atom": 4.86, "band_gap_eV": 0.0, "states_at_fermi_level_per_eV_per_atom": null, "unenhanced_sommerfeld_coefficient_mJ_per_K2_per_mol_of_atoms": null, "density_g_per_cm3": 6.58, "volume_Å3_per_atom": 21.69, "magnetic_order": "ferromagnetic", "kind_of_order_is_decided_in_this_method": false, "net_moment_μB_per_formula_unit": 1.0, "formation_energy_with_spin_orbit_eV_per_atom": -1.423, "band_gap_with_spin_orbit_eV": 0.0, "states_at_fermi_level_with_spin_orbit_per_eV_per_atom": null, "dimensions_of_bonding": 2, "is_polar": true, "nearest_neighbours_Å": {"Pa–H": 2.25, "Pa–S": 2.73, "H–Br": 2.92}, "neighbours": {"Pa": "3 H at 2.25 Å, 3 S at 2.73 Å and 3 Br at 3.02 Å", "H": "3 Pa at 2.25 Å", "S": "3 Pa at 2.73 Å", "Br": "3 H at 2.92 Å and 3 Pa at 3.02 Å"}, "shortest_distances_of_other_pairs_Å": {"Pa–Pa": 3.88}, "lowest_mixture_of_other_formulas": [{"formula": "Pa2HS3", "space_group": "Pnma", "share_of_atoms": 0.5, "formation_energy_eV_per_atom": -1.717, "structure_is_from": "Alexandria"}, {"formula": "PaH2Br2", "space_group": "R-3m", "share_of_atoms": 0.208, "formation_energy_eV_per_atom": -1.131, "structure_is_from": "Alexandria"}, {"formula": "PaBr4", "space_group": "I4_1/a", "share_of_atoms": 0.208, "formation_energy_eV_per_atom": -1.688, "structure_is_by_analogy": true}, {"formula": "H2", "space_group": "I4/mmm", "share_of_atoms": 0.083, "formation_energy_eV_per_atom": -0.004, "structure_is_from": "the Materials Project"}], "energy_above_that_mixture_meV_per_atom": 25}, "notes_on_the_results": {"notes": ["The values with spin–orbit coupling rest on a further run, with no atom moved and the spins started along c. All the others leave it out. With Pa to Cm we haven't tested the coupling's effect on the formation energy against measurement, and it can differ much between functionals and between programs. The states vary steeply with energy near the Fermi level, so their average can be far from the density at that level itself.", "Through its 3 H, 3 S and 3 Br, Pa shares faces with 6 Pa.", "The strongest bonds, judged by their lengths, form layers, and the shortest contact between those is S–Br at 3.80 Å.", "The formation energy is relative to tetragonal Pa, H₂ molecules, orthorhombic S₈ and solid Br₂.", "The PaBr₄ in the mixture lies 4 meV per atom below a measured form, which is in space group I4_1/amd (COD 1527192).", "The magnetic order is undecided, since the lowest states are too close to rank with confidence.", "No value is given for the states at the Fermi level or the Sommerfeld coefficient, since the states vary too steeply with energy there for an average to describe them."]}, "run_times": {"relaxation_and_ground_state": ["The learned potential PET-MAD, first guess at the structure, which DFT may not use (4 atoms): 13 s on 4 vCPUs (AMD EPYC).", "r²SCAN+rVV10 single point, 11 runs: from 7 s (4 atoms, 108 k-points, spin-polarised) to 23 s (8 atoms, 128 k-points, spin-polarised, light settings) on 4 vCPUs (Intel Xeon), summing to 2.6 min.", "r²SCAN+rVV10 single point, 6 runs (spin-polarised, light settings): from 8 s (8 atoms, 250 k-points) to 39 s (16 atoms, 400 k-points) on 16 vCPUs, summing to 1.8 min.", "r²SCAN+rVV10 relaxation, 4 runs (spin-polarised): from 16 s (4 atoms, 500 k-points, 8 steps) to 62 s (8 atoms, 1,568 k-points, 5 steps) on 16 vCPUs, summing to 2.5 min.", "r²SCAN+rVV10 single point with band energies, 2 runs (4 atoms, 3,136 k-points, spin-polarised): 19 s (bands at 18 k-points) and 21 s (bands at 266 k-points) on 16 vCPUs (Intel Xeon).", "r²SCAN+rVV10 single point with density of states (4 atoms, 1,728 k-points, spin-polarised): 19 s on 16 vCPUs (Intel Xeon).", "r²SCAN+rVV10+SOC single point with density of states (4 atoms, 1,728 k-points): 25 s on 16 vCPUs (Intel Xeon).", "Together these used 1.7 vCPU-hours."]}}